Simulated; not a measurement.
{"formula": "FeRu2Ir9", "space_group": "P4/mmm", "property": "altermagnetism and spin splitting", "method": {"name": "r²SCAN", "program": "dft", "known_error": "Its classing of a given order agreed with a second analysis for all 137 antiferromagnets in our tests, so it is as sure as the calculated order and structure."}, "notes": ["In the calculated order, spins are opposed in half of the Fe–Fe pairs at 3.82 Å and in all at 5.40 Å. The real crystal's pattern can be another.", "The values leave out spin–orbit coupling.", "The remaining notes are on the crystal's structure and ground state.", "r²SCAN puts the magnetic metals Cr, Fe and Co too low in energy beside many of their compounds, so one that has been made can seem unstable, most of all where that element is among its competing phases.", "r²SCAN can give a metal moments that are too large, or that the real one lacks, and can choose the wrong order."], "values": {"is_altermagnet": false, "largest_spin_moment_within_a_sphere_μB": 3.26}, "structure": {"cell": {"a": 3.818, "c": 11.484}, "sites": [["Fe", "1a", 0, 0, 0], ["Ru", "2g", 0, 0, 0.3305], ["Ir", "1c", 0.5, 0.5, 0], ["Ir", "2e", 0, 0.5, 0.5], ["Ir", "2h", 0.5, 0.5, 0.3341], ["Ir", "4i", 0, 0.5, 0.1673]], "relaxed_in": "r²SCAN", "starting_structure": "a calculated one from the Alexandria database"}, "ground_state": {"method": "r²SCAN", "program": "dft", "energy_above_hull_meV_per_atom": 1, "magnetic_order": "antiferromagnetic"}, "notes_on_the_results": {"notes": ["It isn't an altermagnet, since a translation takes one spin's atoms to the other's, which makes the two spins' bands the same at every k-point. None of the orders that were searched is one."]}}